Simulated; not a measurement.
{"material": "amorphous Ba₀.₅Y₀.₅O₁.₀₇N₀.₁₂ on Si", "family": "amorphous insulators on silicon, germanium and other cubic channels", "design": {"channel": "Si", "host": "Y", "guest": "Ba", "share": 0.5, "nitrogen": 0.1}, "what": "one periodic stack of amorphous Ba₀.₅Y₀.₅O₁.₀₇N₀.₁₂ and Si(001), with two interfaces", "formula": "Ba23Y23N7O63Si88", "method": "A stack is periodic, with two abrupt interfaces on Si(001), and has no native oxide, interlayer, hydrogen or fixed charge. The insulator has just enough extra anions to take the electrons of the faces' cut bonds. The insulator was melted and quenched between the faces by the learned potential PET-MAD, with every mass set to 25 u, under restraints that keep the channel whole, its back bonds free of anions, the anions apart and the film unpolarised. Then r²SCAN relaxed it for up to about eight steps at one k-point, with the channel's inner planes held, and lined up the two sides by the potentials at their atoms. The insulator's edges are medians over 6 cells of the glass alone, which PET-MAD quenched and r²SCAN relaxed. They are from PBE0 with 1/ε∞ of exact exchange, in one snapshot of PET-MAD's zero-point and 300 K vibrations. The channel's edges are HSE06's at r²SCAN's lattice, with the valence edge raised as spin–orbit coupling raises r²SCAN's. The code is our DFT code, but for the channel's lattice and spin–orbit shift and the glass's ε∞, which are VASP's.", "check_against_measurements": {"summary": "This method failed its check, against internal photoemission from one group on 12 channels and photoemission from seven groups on silicon. Between channels, a change in the insulator's conduction edge over the channel's valence edge was 0.68 eV off (root mean square), where 0.5 was allowed and predicting no change gives 0.70. A change of insulator was 0.69 eV off for electrons, against 0.64, and 0.87 for holes, against 0.92. Without silica, both were about twice as far off as predicting no change. Against internal photoemission, the conduction edges of insulators other than silica lay 0.5 eV too low on silicon, on average, and 0.5 eV too high on germanium. Barriers for holes were 0.7 eV too high on average, and Al₂O₃'s and HfO₂'s on silicon 0.9 to 2.3 eV too high. Nine of the alloy channels weren't compared, SiGe among them. The channel's gap, which the barrier for electrons subtracts, is unchecked, as are the density, the permittivity and the bonds.", "properties": {}}, "caveats": ["The potential feels no long-range field, and it sets where the ions near the interface end up, and so the interface's dipole. Melting eight pairs again in r²SCAN moved their mean barriers by up to 0.7 eV, and the standard errors leave that out.", "A stack has a gap if r²SCAN gives it over 0.3 eV at its one k-point. The others are averaged in, and the mean is unsound if they are the majority.", "By our own rule, a cell is partly crystallised if its cations' strongest Bragg peak is over half a perfect crystal's. Glassy ones have 0.15 to 0.4 of it, and some lie between.", "The hybrid's gaps of these glasses can miss those of real films by about 2 eV either way. Silica's is 9.9 eV against a measured 8.9 (Afanas'ev and Stesmans, 2000)."], "against_photoemission": "This very pair wasn't compared. In the check's Y₂O₃ on Si, the insulator's conduction edge over the channel's valence edge is 0.13 eV below the median of 2 series of measurements (whose values span 0.4 eV), and the barrier for holes is 0.14 eV below the median of 2 series of measurements (whose values span 0.8 eV). Nitrogen moves the valence edge, and this design may miss by another amount.", "this_stack": {"electron_barrier_ev": 0.856, "hole_barrier_ev": 1.288, "r2scan_gap_at_one_k_point_ev": 1.113}, "mean_of_all_stacks": {"electron_barrier_ev": 1.004, "hole_barrier_ev": 1.142, "percent_with_a_gap": 70.0}, "partly_crystallised": false, "strongest_bragg_peak_of_the_cations": 0.328, "mean_atom_of_the_channel_faces": {"bonds_to_insulator_anions": 2.0, "bonds_to_insulator_cations": 0.0, "bonds_along_the_face": 0.0, "share_with_under_four_bonds": 0.0}, "largest_force_left_ev_angstrom": 0.067, "quench_ps": 13.8, "structure_from_learned_potential": {"lattice_angstrom": [[10.88, 0.0, 0.0], [0.0, 10.88, 0.0], [0.0, 0.0, 34.488]], "sites_fractional": [["Si", 0.0139, 0.0232, 0.394], ["Si", 0.2245, 0.2324, 0.3925], ["Si", 0.9769, 0.4763, 0.395], ["Si", 0.2649, 0.7633, 0.3954], ["Si", 0.4806, 0.9719, 0.3989], ["Si", 0.7884, 0.2693, 0.4013], ["Si", 0.5162, 0.5275, 0.3961], ["Si", 0.7283, 0.7287, 0.3908], ["Si", 0.1194, 0.3746, 0.3536], ["Si", 0.3771, 0.1217, 0.3578], ["Si", 0.1194, 0.8717, 0.3574], ["Si", 0.3733, 0.6249, 0.3546], ["Si", 0.6291, 0.372, 0.3608], ["Si", 0.8747, 0.1311, 0.3548], ["Si", 0.6197, 0.8747, 0.3543], ["Si", 0.872, 0.6174, 0.3547], ["Si", 0.9986, 0.2494, 0.314], ["Si", 0.2488, 0.9981, 0.3171], ["Si", 0.9973, 0.7475, 0.3166], ["Si", 0.2489, 0.4988, 0.3155], ["Si", 0.5017, 0.2503, 0.3184], ["Si", 0.749, 0.0011, 0.3163], ["Si", 0.498, 0.7495, 0.3146], ["Si", 0.7456, 0.4945, 0.3162], ["Si", 0.125, 0.125, 0.276], ["Si", 0.375, 0.375, 0.276], ["Si", 0.125, 0.625, 0.276], ["Si", 0.375, 0.875, 0.276], ["Si", 0.625, 0.125, 0.276], ["Si", 0.875, 0.375, 0.276], ["Si", 0.625, 0.625, 0.276], ["Si", 0.875, 0.875, 0.276], ["Si", 0.0, 0.0, 0.2366], ["Si", 0.25, 0.25, 0.2366], ["Si", 0.0, 0.5, 0.2366], ["Si", 0.25, 0.75, 0.2366], ["Si", 0.5, 0.0, 0.2366], ["Si", 0.75, 0.25, 0.2366], ["Si", 0.5, 0.5, 0.2366], ["Si", 0.75, 0.75, 0.2366], ["Si", 0.125, 0.375, 0.1972], ["Si", 0.375, 0.125, 0.1972], ["Si", 0.125, 0.875, 0.1972], ["Si", 0.375, 0.625, 0.1972], ["Si", 0.625, 0.375, 0.1972], ["Si", 0.875, 0.125, 0.1972], ["Si", 0.625, 0.875, 0.1972], ["Si", 0.875, 0.625, 0.1972], ["Si", 0.0, 0.25, 0.1577], ["Si", 0.25, 0.0, 0.1577], ["Si", 0.0, 0.75, 0.1577], ["Si", 0.25, 0.5, 0.1577], ["Si", 0.5, 0.25, 0.1577], ["Si", 0.75, 0.0, 0.1577], ["Si", 0.5, 0.75, 0.1577], ["Si", 0.75, 0.5, 0.1577], ["Si", 0.125, 0.125, 0.1183], ["Si", 0.375, 0.375, 0.1183], ["Si", 0.125, 0.625, 0.1183], ["Si", 0.375, 0.875, 0.1183], ["Si", 0.625, 0.125, 0.1183], ["Si", 0.875, 0.375, 0.1183], ["Si", 0.625, 0.625, 0.1183], ["Si", 0.875, 0.875, 0.1183], ["Si", 0.0001, 0.9993, 0.0776], ["Si", 0.2466, 0.2545, 0.0775], ["Si", 0.9985, 0.5046, 0.078], ["Si", 0.248, 0.7522, 0.0794], ["Si", 0.4982, 0.0009, 0.0779], ["Si", 0.7508, 0.2495, 0.0795], ["Si", 0.4952, 0.5042, 0.0788], ["Si", 0.7513, 0.7504, 0.0772], ["Si", 0.1275, 0.3873, 0.0377], ["Si", 0.3699, 0.1279, 0.038], ["Si", 0.1254, 0.8726, 0.0381], ["Si", 0.3675, 0.6274, 0.0393], ["Si", 0.6242, 0.3787, 0.0421], ["Si", 0.877, 0.1277, 0.0385], ["Si", 0.6233, 0.8726, 0.0375], ["Si", 0.8798, 0.6322, 0.0358], ["Si", 0.9815, 0.2797, 0.0013], ["Si", 0.2658, 0.9802, 0.999], ["Si", 0.0322, 0.7333, 0.9938], ["Si", 0.2312, 0.531, 0.9947], ["Si", 0.5185, 0.2398, 0.0029], ["Si", 0.7276, 0.0242, 0.0006], ["Si", 0.4746, 0.7632, 0.999], ["Si", 0.7622, 0.4831, 0.0019], ["Ba", 0.8316, 0.8823, 0.8341], ["Y", 0.9306, 0.0481, 0.7413], ["O", 0.7589, 0.9906, 0.9556], ["Y", 0.2432, 0.5018, 0.4487], ["O", 0.4611, 0.6753, 0.5359], ["Y", 0.0986, 0.6241, 0.7474], ["O", 0.236, 0.5111, 0.708], ["O", 0.6763, 0.3046, 0.897], ["Y", 0.4549, 0.142, 0.5591], ["Y", 0.1789, 0.9075, 0.8139], ["O", 0.3487, 0.9642, 0.547], ["N", 0.5333, 0.0008, 0.4433], ["O", 0.7036, 0.0411, 0.8712], ["O", 0.6225, 0.6305, 0.4082], ["O", 0.7923, 0.9163, 0.7594], ["O", 0.8566, 0.5862, 0.5073], ["Ba", 0.9813, 0.0389, 0.9232], ["O", 0.7365, 0.187, 0.4369], ["O", 0.7833, 0.7894, 0.4298], ["O", 0.6202, 0.1303, 0.9912], ["Ba", 0.8412, 0.377, 0.7459], ["O", 0.6446, 0.6507, 0.8061], ["O", 0.0701, 0.1551, 0.6087], ["O", 0.1152, 0.0612, 0.7727], ["Y", 0.088, 0.6842, 0.9052], ["O", 0.4622, 0.0983, 0.6901], ["O", 0.2184, 0.0201, 0.9562], ["O", 0.2149, 0.7847, 0.8678], ["O", 0.2157, 0.4317, 0.6106], ["N", 0.5699, 0.2505, 0.807], ["Y", 0.935, 0.1955, 0.6556], ["O", 0.0385, 0.9941, 0.8497], ["Y", 0.9402, 0.5509, 0.8277], ["Y", 0.7247, 0.7205, 0.7534], ["Ba", 0.3834, 0.8465, 0.4864], ["N", 0.1305, 0.6298, 0.9732], ["N", 0.4401, 0.4958, 0.8758], ["O", 0.1249, 0.1235, 0.4056], ["O", 0.0326, 0.2422, 0.9591], ["O", 0.0513, 0.542, 0.4311], ["Ba", 0.6126, 0.0831, 0.7497], ["O", 0.0447, 0.3209, 0.6955], ["O", 0.2355, 0.7103, 0.4389], ["O", 0.3679, 0.9801, 0.8085], ["O", 0.3981, 0.504, 0.7911], ["Y", 0.1038, 0.4802, 0.6607], ["O", 0.5145, 0.7849, 0.74], ["Ba", 0.375, 0.4531, 0.5544], ["O", 0.7934, 0.1707, 0.7054], ["Y", 0.0364, 0.8429, 0.6533], ["O", 0.8796, 0.177, 0.79], ["O", 0.0212, 0.6566, 0.6825], ["O", 0.2599, 0.2975, 0.4338], ["Y", 0.6062, 0.1308, 0.6433], ["Y", 0.2579, 0.4628, 0.8387], ["O", 0.094, 0.5117, 0.8759], ["O", 0.7128, 0.5717, 0.7111], ["Ba", 0.5099, 0.2503, 0.4518], ["Y", 0.0808, 0.3245, 0.5751], ["Ba", 0.3324, 0.9246, 0.7224], ["O", 0.3668, 0.871, 0.4044], ["O", 0.8668, 0.3769, 0.9909], ["Y", 0.9578, 0.4446, 0.4844], ["Y", 0.5025, 0.4869, 0.935], ["O", 0.2035, 0.8802, 0.6205], ["O", 0.8792, 0.8061, 0.6199], ["N", 0.4968, 0.2621, 0.6106], ["O", 0.2501, 0.2061, 0.5549], ["O", 0.9191, 0.672, 0.7774], ["O", 0.0087, 0.0136, 0.6837], ["O", 0.7832, 0.1699, 0.6144], ["O", 0.9447, 0.2967, 0.5267], ["Ba", 0.8887, 0.4037, 0.9139], ["O", 0.5103, 0.7082, 0.9561], ["Ba", 0.6568, 0.6695, 0.4902], ["Y", 0.4191, 0.1522, 0.8366], ["O", 0.4509, 0.4936, 0.4375], ["Ba", 0.8114, 0.6011, 0.6454], ["Ba", 0.4369, 0.74, 0.812], ["O", 0.904, 0.6916, 0.8787], ["Ba", 0.8091, 0.9654, 0.5717], ["N", 0.8875, 0.3745, 0.4199], ["Ba", 0.4636, 0.5604, 0.723], ["Ba", 0.982, 0.7859, 0.481], ["Ba", 0.7539, 0.7513, 0.9373], ["Ba", 0.2628, 0.2526, 0.9303], ["O", 0.7906, 0.4243, 0.8274], ["O", 0.4344, 0.1003, 0.8975], ["O", 0.3774, 0.878, 0.9887], ["Y", 0.5746, 0.4582, 0.8271], ["O", 0.162, 0.4603, 0.5029], ["Y", 0.7533, 0.2217, 0.8407], ["O", 0.2459, 0.2588, 0.8404], ["O", 0.754, 0.8924, 0.5034], ["Y", 0.6173, 0.1374, 0.9207], ["Y", 0.0515, 0.1835, 0.8254], ["Ba", 0.3701, 0.8812, 0.912], ["Ba", 0.3004, 0.2265, 0.6472], ["O", 0.2123, 0.7715, 0.7677], ["O", 0.5407, 0.2786, 0.5226], ["Ba", 0.7348, 0.3336, 0.5671], ["O", 0.5701, 0.0025, 0.5959], ["N", 0.0915, 0.4603, 0.7896], ["Y", 0.7385, 0.9822, 0.4499], ["O", 0.9774, 0.8016, 0.9549], ["O", 0.0535, 0.9641, 0.5256], ["O", 0.9462, 0.4057, 0.6203], ["O", 0.9398, 0.2236, 0.8743], ["O", 0.3155, 0.4669, 0.9618], ["Ba", 0.0865, 0.1523, 0.4836], ["Y", 0.1691, 0.0137, 0.5726], ["Ba", 0.4275, 0.8153, 0.5954], ["O", 0.9555, 0.9907, 0.4363], ["O", 0.4893, 0.2873, 0.9591], ["O", 0.7055, 0.5254, 0.9601], ["Ba", 0.2181, 0.3146, 0.7488]]}, "structure_after_r2scan": {"lattice_angstrom": [[10.88, 0.0, 0.0], [0.0, 10.88, 0.0], [0.0, 0.0, 34.488]], "sites_fractional": [["Si", 0.0171, 0.0212, 0.3926], ["Si", 0.2284, 0.2306, 0.3911], ["Si", 0.9797, 0.4744, 0.3953], ["Si", 0.2685, 0.762, 0.3955], ["Si", 0.4837, 0.9684, 0.4008], ["Si", 0.7897, 0.2662, 0.4003], ["Si", 0.519, 0.5259, 0.3962], ["Si", 0.7304, 0.7265, 0.3912], ["Si", 0.122, 0.3749, 0.3536], ["Si", 0.3821, 0.1191, 0.3582], ["Si", 0.1223, 0.8687, 0.357], ["Si", 0.3765, 0.6243, 0.3548], ["Si", 0.631, 0.3713, 0.3609], ["Si", 0.8763, 0.1293, 0.3542], ["Si", 0.6211, 0.8735, 0.3553], ["Si", 0.8747, 0.6165, 0.3552], ["Si", 0.9997, 0.2499, 0.3139], ["Si", 0.2505, 0.9982, 0.3171], ["Si", 0.9979, 0.747, 0.3163], ["Si", 0.2503, 0.4997, 0.3155], ["Si", 0.5026, 0.2504, 0.3182], ["Si", 0.7488, 0.0001, 0.3162], ["Si", 0.4993, 0.7503, 0.3147], ["Si", 0.7466, 0.495, 0.3163], ["Si", 0.125, 0.125, 0.276], ["Si", 0.375, 0.375, 0.276], ["Si", 0.125, 0.625, 0.276], ["Si", 0.375, 0.875, 0.276], ["Si", 0.625, 0.125, 0.276], ["Si", 0.875, 0.375, 0.276], ["Si", 0.625, 0.625, 0.276], ["Si", 0.875, 0.875, 0.276], ["Si", 0.0, 0.0, 0.2366], ["Si", 0.25, 0.25, 0.2366], ["Si", 0.0, 0.5, 0.2366], ["Si", 0.25, 0.75, 0.2366], ["Si", 0.5, 0.0, 0.2366], ["Si", 0.75, 0.25, 0.2366], ["Si", 0.5, 0.5, 0.2366], ["Si", 0.75, 0.75, 0.2366], ["Si", 0.125, 0.375, 0.1972], ["Si", 0.375, 0.125, 0.1972], ["Si", 0.125, 0.875, 0.1972], ["Si", 0.375, 0.625, 0.1972], ["Si", 0.625, 0.375, 0.1972], ["Si", 0.875, 0.125, 0.1972], ["Si", 0.625, 0.875, 0.1972], ["Si", 0.875, 0.625, 0.1972], ["Si", 0.0, 0.25, 0.1577], ["Si", 0.25, 0.0, 0.1577], ["Si", 0.0, 0.75, 0.1577], ["Si", 0.25, 0.5, 0.1577], ["Si", 0.5, 0.25, 0.1577], ["Si", 0.75, 0.0, 0.1577], ["Si", 0.5, 0.75, 0.1577], ["Si", 0.75, 0.5, 0.1577], ["Si", 0.125, 0.125, 0.1183], ["Si", 0.375, 0.375, 0.1183], ["Si", 0.125, 0.625, 0.1183], ["Si", 0.375, 0.875, 0.1183], ["Si", 0.625, 0.125, 0.1183], ["Si", 0.875, 0.375, 0.1183], ["Si", 0.625, 0.625, 0.1183], ["Si", 0.875, 0.875, 0.1183], ["Si", 0.001, 0.9983, 0.0777], ["Si", 0.2474, 0.2534, 0.0776], ["Si", 0.9996, 0.5036, 0.0779], ["Si", 0.2488, 0.7515, 0.0792], ["Si", 0.4985, 0.0005, 0.0779], ["Si", 0.7514, 0.2489, 0.0795], ["Si", 0.4962, 0.5032, 0.0789], ["Si", 0.7523, 0.7492, 0.0773], ["Si", 0.129, 0.3858, 0.0377], ["Si", 0.3709, 0.1275, 0.0377], ["Si", 0.125, 0.8719, 0.0377], ["Si", 0.3684, 0.625, 0.0392], ["Si", 0.6248, 0.3783, 0.0418], ["Si", 0.8779, 0.1262, 0.0387], ["Si", 0.6237, 0.8713, 0.038], ["Si", 0.8807, 0.6313, 0.0357], ["Si", 0.9828, 0.2775, 0.0016], ["Si", 0.2673, 0.9784, 0.9988], ["Si", 0.0335, 0.7308, 0.9935], ["Si", 0.233, 0.5282, 0.9945], ["Si", 0.5209, 0.2383, 0.0025], ["Si", 0.7284, 0.0219, 0.0015], ["Si", 0.4759, 0.7624, 0.9996], ["Si", 0.7647, 0.4814, 0.0018], ["Ba", 0.847, 0.8816, 0.8325], ["Y", 0.945, 0.0483, 0.7396], ["O", 0.7608, 0.9863, 0.9566], ["Y", 0.2455, 0.4959, 0.4484], ["O", 0.4796, 0.6724, 0.5392], ["Y", 0.1143, 0.6211, 0.7462], ["O", 0.2543, 0.5093, 0.7073], ["O", 0.6936, 0.297, 0.8977], ["Y", 0.4825, 0.1388, 0.5613], ["Y", 0.1922, 0.9068, 0.8126], ["O", 0.3835, 0.9598, 0.5521], ["N", 0.5374, 0.9943, 0.4455], ["O", 0.7212, 0.0377, 0.872], ["O", 0.6248, 0.629, 0.4091], ["O", 0.8086, 0.9134, 0.7574], ["O", 0.8492, 0.5553, 0.5109], ["Ba", 0.9827, 0.0376, 0.9227], ["O", 0.7381, 0.1836, 0.4361], ["O", 0.7877, 0.787, 0.4301], ["O", 0.6226, 0.1286, 0.9913], ["Ba", 0.8585, 0.3769, 0.7453], ["O", 0.6579, 0.6459, 0.8032], ["O", 0.081, 0.1411, 0.6044], ["O", 0.126, 0.0598, 0.7721], ["Y", 0.0953, 0.6839, 0.9043], ["O", 0.4806, 0.1026, 0.692], ["O", 0.2213, 0.0179, 0.9556], ["O", 0.2242, 0.7807, 0.8662], ["O", 0.2353, 0.4198, 0.6101], ["N", 0.5826, 0.2471, 0.8075], ["Y", 0.9556, 0.1944, 0.6534], ["O", 0.0535, 0.9942, 0.8495], ["Y", 0.9528, 0.5489, 0.8268], ["Y", 0.7405, 0.7177, 0.7513], ["Ba", 0.3723, 0.8448, 0.4899], ["N", 0.132, 0.6271, 0.9734], ["N", 0.4524, 0.4936, 0.8756], ["O", 0.1285, 0.1212, 0.4038], ["O", 0.035, 0.2395, 0.9594], ["O", 0.0511, 0.5387, 0.4326], ["Ba", 0.6313, 0.0842, 0.7507], ["O", 0.0684, 0.3149, 0.6937], ["O", 0.2358, 0.7053, 0.4384], ["O", 0.3812, 0.9777, 0.8079], ["O", 0.4105, 0.4992, 0.7904], ["Y", 0.1251, 0.4751, 0.6592], ["O", 0.5318, 0.7772, 0.7372], ["Ba", 0.3975, 0.4458, 0.5556], ["O", 0.8088, 0.1713, 0.7028], ["Y", 0.06, 0.8421, 0.6526], ["O", 0.889, 0.1725, 0.7893], ["O", 0.0411, 0.6537, 0.6807], ["O", 0.2629, 0.2921, 0.4332], ["Y", 0.6309, 0.1392, 0.6459], ["Y", 0.2689, 0.4618, 0.8387], ["O", 0.1042, 0.5113, 0.8752], ["O", 0.7325, 0.5682, 0.7088], ["Ba", 0.5144, 0.2445, 0.4519], ["Y", 0.1008, 0.3153, 0.5728], ["Ba", 0.3531, 0.9203, 0.7209], ["O", 0.3655, 0.8724, 0.4064], ["O", 0.8688, 0.375, 0.9907], ["Y", 0.962, 0.4301, 0.4841], ["Y", 0.5048, 0.4879, 0.9359], ["O", 0.2307, 0.8831, 0.6222], ["O", 0.908, 0.8051, 0.6176], ["N", 0.5181, 0.2648, 0.6115], ["O", 0.2763, 0.1969, 0.5572], ["O", 0.9332, 0.6672, 0.7756], ["O", 0.0235, 0.0114, 0.6824], ["O", 0.8018, 0.1741, 0.6135], ["O", 0.9623, 0.2781, 0.5254], ["Ba", 0.8985, 0.4038, 0.9136], ["O", 0.5131, 0.7076, 0.9567], ["Ba", 0.6659, 0.6735, 0.492], ["Y", 0.4296, 0.1505, 0.8364], ["O", 0.4524, 0.4891, 0.4372], ["Ba", 0.834, 0.6007, 0.643], ["Ba", 0.449, 0.7355, 0.8095], ["O", 0.914, 0.6913, 0.8769], ["Ba", 0.8241, 0.9707, 0.5735], ["N", 0.8901, 0.3699, 0.4189], ["Ba", 0.484, 0.5491, 0.7215], ["Ba", 0.9975, 0.7786, 0.4754], ["Ba", 0.7569, 0.7505, 0.9361], ["Ba", 0.266, 0.2492, 0.9295], ["O", 0.8027, 0.4217, 0.8268], ["O", 0.4447, 0.0963, 0.897], ["O", 0.3782, 0.8759, 0.9886], ["Y", 0.5855, 0.455, 0.8262], ["O", 0.1678, 0.4483, 0.5029], ["Y", 0.7666, 0.2203, 0.8412], ["O", 0.2573, 0.2577, 0.8398], ["O", 0.7815, 0.8958, 0.5042], ["Y", 0.6267, 0.1334, 0.9208], ["Y", 0.0636, 0.1818, 0.8248], ["Ba", 0.3757, 0.8793, 0.9116], ["Ba", 0.3165, 0.2147, 0.6458], ["O", 0.2255, 0.7707, 0.7666], ["O", 0.5609, 0.2719, 0.5223], ["Ba", 0.7551, 0.3373, 0.5646], ["O", 0.5971, 0.0029, 0.6006], ["N", 0.1048, 0.4576, 0.7886], ["Y", 0.7462, 0.9807, 0.4504], ["O", 0.9794, 0.7989, 0.9543], ["O", 0.1307, 0.9388, 0.5153], ["O", 0.97, 0.3996, 0.6189], ["O", 0.9543, 0.2245, 0.8736], ["O", 0.3164, 0.4641, 0.9612], ["Ba", 0.1059, 0.1415, 0.481], ["Y", 0.1985, 0.0048, 0.5707], ["Ba", 0.458, 0.8126, 0.599], ["O", 0.9616, 0.9883, 0.4354], ["O", 0.4933, 0.2862, 0.9585], ["O", 0.709, 0.5247, 0.9599], ["Ba", 0.2373, 0.313, 0.7491]]}, "definitions": "The barrier for holes is the channel's valence edge less the insulator's, and that for electrons is the insulator's conduction edge less the channel's. By our own rule, the glass's valence edge passes over one filled level for every 20 anions, which in oxides usually puts it 0.2 to 0.7 eV under the highest, and with nitrogen can put it further. Its conduction edge passes over up to as many empty levels that are spread over fewer than ten atoms.", "run_times": ["r²SCAN and HSE06 on the channel's crystal in our DFT code (8 atoms): 26 s on 16 vCPUs (Intel Xeon).", "melt, quench and vibrations of the glass with PET-MAD, 6 runs (92 atoms): 1,623 to 1,756 s each on 4 vCPUs (AMD EPYC).", "r²SCAN relaxation of the glass in our DFT code, 6 runs (92 atoms): 208 to 946 s each on 16 vCPUs (AMD EPYC, Intel Xeon).", "levels of the glass in our DFT code, once with HSE06 and twice with dielectric-dependent PBE0, 6 runs (92 atoms): 275 to 505 s each on 16 vCPUs (AMD EPYC, Intel Xeon).", "melt and quench of the insulator on the channel with PET-MAD, 10 runs (204 atoms): 777 to 1,339 s each on 16 vCPUs (AMD EPYC).", "r²SCAN relaxation of the stack in our DFT code, 10 runs (204 atoms): 144 to 577 s each on 16 vCPUs (AMD EPYC, Intel Xeon)."]}